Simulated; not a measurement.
{"film": "amorphous SrTiO₃", "guest": "Ti", "charge": "0", "method": "Plane-wave PAW DFT in our DFT code, at Γ, in fixed periodic cells with one added atom of the guest. Many starts were proposed by a learned potential, and r²SCAN found every structure here, with a cutoff of 330 eV, coarse grids and a held total spin. Energies are single points at those structures, with a free spin and the program's search for lower electronic states, in r²SCAN, r²SCAN+rVV10 and PBEsol at 570 eV, and in HSE06 and DD-PBE0 at 510 eV. (The cutoffs are smooth, and the program's warnings quote their upper ends, 10% higher.) Another method may prefer another site, spin or path than r²SCAN's. DD-PBE0 is PBE0 with 1/ε∞ of exact exchange, here 0.26. A full shell with a wide gap was tested for a magnetic state only in r²SCAN. There is no spin–orbit coupling, and no thermal or zero-point term. A cell's highest filled and lowest empty Kohn–Sham levels are given where they lie at the guest, shifted for its images, which can put them outside the gap.", "cells": "The film is modelled by 6 periodic cells, with no surface, which were chosen from 8 for a low energy and a wide gap. First the learned potential PET-MAD-S 1.6 quenched them from the melt at a median rate of about 60 K/ps, with springs to keep hot anions from pairing. r²SCAN, in an earlier build of our DFT code, then aged each by keeping whichever of over 100 local disturbances lowered it, and r²SCAN+rVV10 relaxed it to zero stress. This record uses 2 of them.", "check_against_measurements": "This film and charge haven't been checked. In the method's main check, which it missed, singly charged ions' barriers in SiO₂ and As₂Se₃ were about a quarter too low. Six looser comparisons were from 56% too low to 31% too high, and four disputed or doubtful measurements were missed by factors of 2 to 9.", "known_errors": "Cells' barriers scatter by a median 21% of their mean. A missed chain leaves a barrier too high, and a missed site too low. Searched twice as hard from another seed, 11 barriers under 2.8 eV moved by a mean of 7% (37% at worst). Higher ones are usually too high: 11 moved by a mean of 12% (39% at worst), mostly downwards. The RPA, at r²SCAN's structures, differed from 113 full shells' barriers by a mean of 4%, and VASP's r²SCAN from 14 barriers by 1%. In cells four times as large, 9 barriers at charge +1 moved by a mean of 1.4%, and 3 other saddles weren't found again. Real films have rarer and deeper traps, and other defects, than a few small cells do.", "film_alone": {"atoms_in_a_cell": {"O": 63, "Sr": 21, "Ti": 21}, "density_g_per_cm3": 4.22, "r²SCAN_permittivity_at_Γ_as_a_median_of_three_cells": {"static": 15.32, "optical": 3.8}, "gap_at_Γ_eV": {"r²SCAN": 3.57, "r²SCAN+rVV10": 3.56, "PBEsol": 3.17, "HSE06": 4.8, "DD-PBE0": 5.67}}, "definitions": "A cell's barrier is the highest top on the lowest chain of hops found that takes the guest from its lowest site to a site at least 10 Å away, and counts from the lowest site. The search, in r²SCAN, pulled the guest from the low sites in many directions, ran elastic bands between some of them, converged the saddles that mattered, and relaxed to both sides of each. The other methods were run only at the first site and r²SCAN's one or two highest tops, so they can miss their own highest. It's that atom's own barrier, with no field and no other defect. The charge is the whole cell's, and the barrier has no correction for its images. The film's strain energy is that of its atoms as they stand, with the guest taken away, over the untouched film. Its lasting change compares the last site with the first, each emptied and relaxed. Two of the film's atoms count as bonded up to 0.33 Å over their covalent radii's sum, unless both are Si, Ge, B or P and they share two or more N, O or C neighbours. A bond is listed as broken or made only if their distance also changes by over 0.5 Å, and a metal's contacts with metals, Si or Ge aren't listed.", "methods_spread_percent_of_r²SCAN's": 3, "methods_agree_on_the_cells'_order": true, "rates": {"about": "log₁₀ of the rate a second of such a move, from each method's mean barrier, with an assumed prefactor of 10¹³ a second, no field, and the film and the charge unchanged. An error of 0.2 eV is 1.5 powers of ten at 400 °C.", "100 °C": {"r²SCAN": -25.9, "r²SCAN+rVV10": -25.6, "PBEsol": -24.8, "HSE06": -24.7, "DD-PBE0": -24.7, "r²SCAN's_slowest_and_fastest_cells": [-35.4, -16.4]}, "400 °C": {"r²SCAN": -8.6, "r²SCAN+rVV10": -8.4, "PBEsol": -8.0, "HSE06": -7.9, "DD-PBE0": -7.9, "r²SCAN's_slowest_and_fastest_cells": [-13.8, -3.3]}}, "by_cell": {"cell 1": {"search": "13 paths that a learned potential proposed, 323 pulls and 21 bands met 305 sites and 58 converged saddles, in 27,099 force calls, of which the last 10,077 gained little or nothing.", "r²SCAN": {"first_site": {"film's_bonds_changed": {"broken": {"Sr–O": 4, "Ti–O": 2}, "made": {"Sr–O": 1, "Ti–O": 1}}, "neighbours_Å": "O 1.85, O 1.86, O 2.00, O 2.03, Ti 2.65", "guest's_Bader_charge_e": 1.56, "cell's_moment_μB": 0, "highest_filled_level": {"over_the_film's_valence_edge_eV": 2.9, "share_on_the_guest": 0.23}, "film's_strain_energy_eV": 6.55, "atoms_within_3.6_Å_of_the_guest_xyz": "O -1.12 -0.58 -1.35; O -1.10 0.06 1.50; O 1.79 0.89 0.01; O 1.22 -1.62 0.11; Ti 0.55 2.52 -0.61; Ti -1.44 1.99 1.43; Ti -0.95 0.96 -2.52; Ti 2.78 -0.78 0.71; Sr 0.71 -1.96 -2.41; Sr 0.14 -1.73 2.73; O 2.40 -0.60 2.45; O -0.90 3.39 0.14; O 0.07 2.53 -2.46"}, "highest_top": {"distance_from_the_lowest_site_Å": 7.6, "film's_bonds_changed_since_then": {"broken": {"Sr–O": 7}, "made": {"Sr–O": 9, "Ti–O": 2}}, "neighbours_Å": "O 1.99, O 1.99, O 2.15, O 2.22, O 2.31, Ti 2.31", "guest's_Bader_charge_e": 1.5, "cell's_moment_μB": 0.0, "guest's_Hirshfeld_moment_μB": 0.29, "highest_filled_level": {"over_the_film's_valence_edge_eV": 2.6, "share_on_the_guest": 0.41}, "film's_strain_energy_eV": 5.31, "atoms_within_3.6_Å_of_the_guest_xyz": "O 0.24 1.85 -0.67; O 0.33 -1.78 0.83; O 0.74 -0.57 -1.94; O 0.44 1.14 1.85; O -1.95 0.20 1.21; Ti -1.10 1.91 0.71; Ti 1.26 -2.16 -0.74; Ti 0.46 1.32 -2.52; O 2.82 -0.77 -0.23; Ti -3.05 0.56 -0.56; O -2.84 -1.14 -1.15; Sr -0.18 -1.22 3.16; O -0.12 -3.06 -1.47; Sr 2.92 0.80 1.60"}, "hops": [{"top_eV": 3.3, "neighbours_at_the_top_Å": "O 1.86, O 1.87, O 1.96, O 2.08, Ti 2.39, Ti 2.39, O 2.48", "next_site_eV": 1.77, "neighbours_there_Å": "O 1.75, O 1.85, O 1.92, O 1.98, O 2.14", "guest_moves_Å": 2.8, "film's_largest_move_Å": 2.8, "lesser_sites_passed": 4}, {"top_eV": 3.17, "neighbours_at_the_top_Å": "O 1.86, O 1.94, O 2.01, O 2.05, Ti 2.38, Ti 2.44, O 2.51, O 2.76", "next_site_eV": 0.73, "neighbours_there_Å": "O 1.92, O 1.94, O 1.98, O 1.99, O 1.99, Ti 2.46, O 2.58", "guest_moves_Å": 3.3, "film's_largest_move_Å": 2.5, "lesser_sites_passed": 3}, {"top_eV": 2.2, "neighbours_at_the_top_Å": "O 1.95, O 2.06, O 2.12, O 2.21, O 2.27, O 2.61, Sr 3.19", "next_site_eV": 1.48, "neighbours_there_Å": "O 1.93, O 1.96, O 1.96, O 1.98, O 2.83", "guest_moves_Å": 2.4, "film's_largest_move_Å": 1.7, "lesser_sites_passed": 5}, {"top_eV": 3.07, "top_is": "the highest point of a pull or a band, as no saddle converged", "neighbours_at_the_top_Å": "O 1.89, O 1.91, O 1.99, Ti 2.51, O 2.53", "next_site_eV": 1.98, "neighbours_there_Å": "O 1.91, O 1.98, O 2.03, O 2.03, O 2.11", "guest_moves_Å": 1.8, "film's_largest_move_Å": 1.6}, {"top_eV": 3.58, "neighbours_at_the_top_Å": "O 1.99, O 1.99, O 2.15, O 2.22, O 2.31, Ti 2.31", "next_site_eV": 1.96, "neighbours_there_Å": "O 1.89, O 1.90, O 1.98, O 2.06, O 2.18", "guest_moves_Å": 2.9, "film's_largest_move_Å": 2.1, "lesser_sites_passed": 3}, {"top_eV": 2.61, "neighbours_at_the_top_Å": "O 1.90, O 2.03, O 2.03, O 2.11, O 2.20, O 2.32", "next_site_eV": 1.67, "neighbours_there_Å": "O 1.94, O 1.96, O 1.98, O 2.00, O 2.01, O 2.22, Ti 2.57", "guest_moves_Å": 2.4, "film's_largest_move_Å": 1.9, "lesser_sites_passed": 3}], "film's_bonds_changed_at_the_end": {"broken": {"Sr–O": 12, "Ti–O": 4}, "made": {"Ti–O": 7, "Sr–O": 12}}, "lasting_change_in_the_film_eV": 0.82}}, "cell 2": {"search": "6 paths that a learned potential proposed, 337 pulls and 14 bands met 164 sites and 39 converged saddles, in 13,734 force calls, of which the last 3,997 gained little or nothing.", "r²SCAN": {"lowest_site": {"film's_bonds_changed": {"broken": {"Sr–O": 1}}, "neighbours_Å": "O 1.87, O 1.90, O 1.93, O 1.97, O 2.05, Ti 2.53", "guest's_Bader_charge_e": 2.04, "cell's_moment_μB": 2.0, "guest's_Hirshfeld_moment_μB": 0.34, "film's_strain_energy_eV": 5.62, "atoms_within_3.6_Å_of_the_guest_xyz": "O 1.44 -0.42 1.12; O 0.33 -1.37 -1.28; O -1.51 -0.96 0.72; O 0.46 1.28 -1.43; O -0.66 1.33 1.41; Ti -0.22 -0.63 2.44; Ti 0.88 -0.23 -2.73; Ti -2.56 0.55 1.60; Sr -0.67 3.26 -0.09; O -3.08 1.47 -0.07; Sr 3.48 -0.02 -0.30"}, "highest_top": {"distance_from_the_lowest_site_Å": 9.1, "film's_bonds_changed_since_then": {"broken": {"Sr–O": 11, "Ti–O": 3}, "made": {"Sr–O": 6, "Ti–O": 3}}, "neighbours_Å": "O 1.90, O 1.96, O 2.04, O 2.41, O 2.72", "guest's_Bader_charge_e": 1.5, "cell's_moment_μB": 2.0, "guest's_Hirshfeld_moment_μB": 1.48, "film's_strain_energy_eV": 5.67, "atoms_within_3.6_Å_of_the_guest_xyz": "O 0.72 0.53 -1.68; O -0.35 1.92 0.15; O -0.77 -0.36 1.85; O 0.44 -2.30 0.57; O 2.13 -0.58 1.59; Ti 0.71 -1.53 2.19; Ti 0.18 2.48 -1.73; Sr -2.83 1.68 -0.55; Sr 2.69 -2.06 -0.40; Sr -0.09 -0.88 -3.35; O -3.23 -1.19 0.43; O -1.74 -2.36 -2.04; Sr 3.25 1.39 0.57"}, "hops": [{"top_eV": 2.0, "neighbours_at_the_top_Å": "O 1.88, O 1.94, O 1.97, O 2.14, O 2.82", "next_site_eV": 0.93, "neighbours_there_Å": "O 1.85, O 1.91, O 1.98, O 2.07, O 2.11", "guest_moves_Å": 2.7, "film's_largest_move_Å": 1.1, "lesser_sites_passed": 1}, {"top_eV": 1.69, "neighbours_at_the_top_Å": "O 1.85, O 1.88, O 1.99, O 2.28, O 2.35, Sr 2.99", "next_site_eV": 1.16, "neighbours_there_Å": "O 2.00, O 2.01, O 2.04, O 2.05, O 2.08, O 2.18", "guest_moves_Å": 2.4, "film's_largest_move_Å": 1.6, "lesser_sites_passed": 2}, {"top_eV": 2.15, "neighbours_at_the_top_Å": "O 1.90, O 1.91, O 1.91, O 1.96, Ti 2.45", "next_site_eV": 1.53, "neighbours_there_Å": "O 1.85, O 1.89, O 1.94, O 2.03, O 2.12, Ti 2.48", "guest_moves_Å": 0.8, "film's_largest_move_Å": 2.3, "lesser_sites_passed": 2}, {"top_eV": 2.15, "neighbours_at_the_top_Å": "O 1.80, O 1.95, O 2.02, O 2.04, O 2.31, O 2.68, Sr 2.96", "next_site_eV": 1.67, "neighbours_there_Å": "O 1.79, O 1.89, O 1.96, O 2.04, O 2.24, Sr 2.91", "guest_moves_Å": 2.4, "film's_largest_move_Å": 1.9, "lesser_sites_passed": 2}, {"top_eV": 2.04, "neighbours_at_the_top_Å": "O 1.82, O 1.85, O 1.98, O 2.09, O 2.64, Sr 3.01", "next_site_eV": 1.36, "neighbours_there_Å": "O 1.80, O 1.90, O 1.95, O 2.00, O 2.05", "guest_moves_Å": 1.5, "film's_largest_move_Å": 1.4, "lesser_sites_passed": 2}, {"top_eV": 2.18, "neighbours_at_the_top_Å": "O 1.90, O 1.96, O 2.04, O 2.41, O 2.72", "next_site_eV": 1.3, "neighbours_there_Å": "O 1.81, O 2.00, O 2.01, O 2.05, O 2.14", "guest_moves_Å": 2.4, "film's_largest_move_Å": 1.2, "lesser_sites_passed": 4}], "film's_bonds_changed_at_the_end": {"broken": {"Sr–O": 10, "Ti–O": 5}, "made": {"Sr–O": 9, "Ti–O": 3}}, "lasting_change_in_the_film_eV": 1.49}}}, "doubts": ["Some of these results are doubtful; see the notes after them."], "notes_on_the_results": {"doubts": ["At the highest top in cell 1, in HSE06 and DD-PBE0, an electron lies in the film, away from the guest.", "At the highest top in cell 1, the state in HSE06 and DD-PBE0 has opposite spins on different atoms, but the structure was found without spin.", "In cell 1 the guest leaves the film damaged, so a lower way probably exists, which may be a collective one.", "At the lowest site in cell 2, in r²SCAN, r²SCAN+rVV10, PBEsol, HSE06 and DD-PBE0, an electron lies in the film, away from the guest.", "At the lowest site in cell 2, the program questions the state or energy in HSE06 and DD-PBE0 (unconfirmed_state).", "At the highest top in cell 2, in r²SCAN, r²SCAN+rVV10, PBEsol, HSE06 and DD-PBE0, an electron lies in the film, away from the guest.", "In cell 2 the guest leaves the film damaged, so a lower way probably exists, which may be a collective one."]}, "run_times": ["further relaxations at one charge, in r²SCAN at the searches' cutoff, in our DFT code, 2 runs (106 atoms): 175 to 212 s each on one H100.", "a stretch of the search for hops, in r²SCAN at the searches' cutoff, in our DFT code, 5 runs (106 atoms): 445 to 2,372 s each on one H100.", "searches for saddles and their ends with a learned potential, and not DFT, 4 runs (106 atoms): 323 to 692 s each on one shared H100.", "saddles from proposed paths, in r²SCAN at the searches' cutoff, in our DFT code, 2 runs (106 atoms): 310 to 492 s each on one H100.", "bands that could complete a lower chain, in r²SCAN at the searches' cutoff, in our DFT code (106 atoms): 105 s on one H100.", "single points in r²SCAN, with the search for lower states, in our DFT code, 8 runs (105 to 106 atoms): 172 to 4,528 s each on 8 vCPUs (AMD EPYC 9755).", "single points in r²SCAN, then r²SCAN+rVV10, then PBEsol, with the search for lower states, in our DFT code, 5 runs (106 atoms): 457 to 1,098 s each on 8 vCPUs (AMD EPYC 9755).", "single points in HSE06, then DD-PBE0, with the search for lower states, in our DFT code, 5 runs (106 atoms): 57 to 69 s each on one H100.", "relaxations of the film with the guest taken out, in r²SCAN at the searches' cutoff, in our DFT code, 2 runs (105 atoms): 417 to 853 s each on 4 vCPUs (AMD EPYC 9755)."]}